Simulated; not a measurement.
{"formula": "KAgCu2Cl4", "space_group": "I222", "property": "electric field gradients and quadrupole couplings", "method": {"name": "r²SCAN+rVV10", "program": "dft", "known_error": "In our tests on 74 crystals, 83 quadrupole couplings of various elements lay typically 10% from the measured ones, and within 25% four times in five, though small ones can be far off."}, "notes": ["The gradients are for atoms at rest. Vzz is the tensor's principal value of largest size. A coupling is the size of eQVzz/h, for the isotope's tabulated quadrupole moment Q (Stone, IAEA, INDC(NDS)-0833, 2021).", "The remaining notes are on the crystal's structure and ground state.", "r²SCAN binds monovalent Cu in halides too weakly against divalent Cu and the metal, by 0.3 to 0.5 eV for each Cu atom in our tests against measurement. So it makes the real CuCl, CuBr and CuI unstable, and halides with less Cu too stable.", "r²SCAN+rVV10 puts Cu's and Ag's filled d levels too high, so such a compound's gap is typically 1 to 2 eV too narrow, and can close."], "caution": "Some of these results are doubtful; see the notes after them.", "values": {"sites": {"K": {"Vzz_1e21_V_per_m2": 0.4, "asymmetry": 0.54, "isotope": "39K", "quadrupole_coupling_size_MHz": 0.584, "highest_NQR_line_MHz": 0.306}, "Ag": {"Vzz_1e21_V_per_m2": -3.12, "asymmetry": 0.08}, "Cu": {"Vzz_1e21_V_per_m2": -7.86, "asymmetry": 0.32, "Vzz_axis": "towards a neighbouring Cl", "isotope": "63Cu", "quadrupole_coupling_size_MHz": 41.8, "highest_NQR_line_MHz": 21.3}, "Cl": {"Vzz_1e21_V_per_m2": 7.81, "asymmetry": 0.89, "isotope": "35Cl", "quadrupole_coupling_size_MHz": 15.4, "highest_NQR_line_MHz": 8.67}}}, "structure": {"cell": {"a": 6.685, "b": 7.366, "c": 7.576}, "sites": [["K", "2a", 0, 0, 0], ["Ag", "2c", 0, 0, 0.5], ["Cu", "4j", 0, 0.5, 0.1702], ["Cl", "8k", 0.2456, 0.3152, 0.8097]], "relaxed_in": "r²SCAN+rVV10", "starting_structure": "a calculated one from the Alexandria database"}, "ground_state": {"method": "r²SCAN+rVV10", "program": "dft", "energy_above_hull_meV_per_atom": 33, "magnetic_order": "none"}, "notes_on_the_results": {"notes": ["By Löwdin's projections, Cu's d orbitals hold 9.81 electrons, and dxy + dx²−y² − (dxz + dyz)/2 − dz² is +0.16, with z along the axis of Vzz. These counts move charge from anions to cations, so they compare only between sites with like neighbours, and to about 0.03 electron. A positive imbalance makes Vzz more positive, but uneven p orbitals, which aren't counted, often outweigh it.", "Where the asymmetry is near 1, Vzz's sign and axis say little."]}, "run_times": {"this_property": ["r²SCAN+rVV10 single point with electric field gradients (8 atoms, 6×6×6 k-mesh): 31 s on 4 vCPUs (Intel Xeon).", "r²SCAN+rVV10 single point (8 atoms, 6×6×6 k-mesh): 39 s on 4 vCPUs (Intel Xeon).", "Together these used 4.7 vCPU-minutes."]}}